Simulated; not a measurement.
{"formula": "RbMnBi", "space_group": "P4/nmm", "property": "magnetocrystalline anisotropy and orbital moments", "method": {"name": "r²SCAN with spin–orbit coupling, in the projected form, by second variation", "program": "dft", "known_error": "On insulators with first-row d³ or high-spin d⁵ ions in our tests, it missed the measured anisotropy by up to 0.35 meV per magnetic atom. On eight of those in the DFT code, second variation missed by up to 0.13 meV, which was half of that crystal's measured value, and gave the wrong sign for one with a tiny anisotropy. r²SCAN has no unique form for spins that can tilt. On 60 random magnets with small cells, in the DFT code but with older PAW data and coarser k-meshes, the spin–orbit part in its multicollinear form, which we trust less, differed from the projected form's by a median of 21%, and had the other sign for 6. In the projected form, second variation came within 10% of self-consistent runs for 56 of the 58 of those that had both."}, "notes": ["In the calculated order, spins are opposed in all of the Mn–Mn pairs at 3.39 Å and in none at 4.80 Å. The real crystal's pattern can be another.", "With so heavy an element, second variation can be a third off a self-consistent result.", "None of the insulators with first-row d³ or high-spin d⁵ ions that we set against measurement had a measured anisotropy over 0.3 meV per magnetic atom. Where the calculated one was larger, PBE and r²SCAN have differed by as much as a factor of two or three.", "The anisotropy is for 0 K, and includes the dipolar energy. We haven't tested the orbital moments against measurements.", "The remaining notes are on the crystal's structure and ground state.", "The ground state's two gaps alone don't show whether spin–orbit coupling has inverted the bands.", "Without spin–orbit coupling, the gap in r²SCAN+rVV10 of a compound of Pb, Bi or Po can be far wider than the real one, as it is in PbTe and Bi₂Te₃.", "With spin–orbit coupling a gap in r²SCAN+rVV10 is usually too narrow, unless the bands are inverted, so it needn't be nearer the real one than the gap without.", "r²SCAN+rVV10 can choose the wrong magnetic order, or give one to a crystal that really has none."], "structure": {"origin_choice": 2, "cell": {"a": 4.796, "c": 8.574}, "sites": [["Rb", "2c", 0.25, 0.25, 0.349], ["Mn", "2a", 0.75, 0.25, 0], ["Bi", "2c", 0.25, 0.25, 0.8129]], "relaxed_in": "r²SCAN+rVV10", "starting_structure": "a calculated one from the Materials Project"}, "values": {"anisotropy_constant_MJ_per_m3": 2.41, "anisotropy_energy_meV_per_magnetic_atom": 1.5, "easy_axis": "c", "direction_is_clear_of_the_known_error": true, "orbital_moments_μB": {"spins along c": {"Mn": 0.08}, "spins along a": {"Mn": 0.056}}}, "measured": ["The measured direction of the moments is along c, at 4.2 K, by neutron diffraction, on a powder (Schucht et al., Zeitschrift für anorganische und allgemeine Chemie, 1999).", "A measured direction is that of the real order, which may not be the calculated one, and can change with temperature."], "ground_state": {"method": "r²SCAN+rVV10", "program": "dft", "energy_above_hull_meV_per_atom": 0, "magnetic_order": "antiferromagnetic"}, "notes_on_the_results": {"notes": ["Spin–orbit coupling is added to the collinear state by second variation. In r²SCAN the spin moments within atomic spheres are Mn ±4.37 μB. Without spin–orbit coupling, and on a rough k-mesh, the gap is about 0.9 eV.", "The easy axis is c. Spins at right angles to it, along a, cost 1.48 meV per magnetic atom more, so K = 2.41 MJ/m³, to within about 0.02 from the k-points and their smearing.", "In meV per magnetic atom, the energy along a less that along c is made of +1.43 from spin–orbit coupling in second variation and +0.05 from the dipolar fields between the atoms (without a sample's shape). Half the change in each element's spin–orbit energy is Rb −0.01, Mn +0.31, Bi +0.84. That splits what two elements cause together equally between them, and would add up to the first part if second order were exact.", "Orbital moments are means over a site's atoms, projected on orthogonalised (Löwdin) atomic orbitals, in second variation, and positive where parallel to the atom's spin.", "The dipolar part is summed over the spin density of the run without spin–orbit coupling. It leaves out each atom's field on itself, taking an atom to be all the points that lie nearest to it. With touching spheres as the atoms, it would be +0.06 meV per magnetic atom, in place of +0.05.", "In its projected form, r²SCAN sees the spin density only along the direction that is being tested, so a tilt of the spins away from that direction has no exchange field.", "The finest k-mesh has 288 points, with a smearing of 0.05 eV. The directions are compared by their free energies at that smearing. The PAW data and the cutoff, of 528 eV, are the defaults of the DFT code."]}, "run_times": {"this_property": ["r²SCAN single point (12 atoms, 36 k-points, spin-polarised): 33 s on 4 vCPUs (Intel Xeon).", "NumPy and SciPy, dipolar sum over the spin density: 14 s on 4 vCPUs (Intel Xeon).", "r²SCAN single point with force-theorem magnetic anisotropy, continued from the converged state, 2 runs (12 atoms, 36 k-points, spin-polarised): 1.9 min and 4.3 min (288-point k-mesh for the non-self-consistent bands) on 4 vCPUs (Intel Xeon).", "Together these used 28 vCPU-minutes."]}}